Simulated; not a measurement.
{"formula": "Ce2PmSm3N6", "space_group": "C2/m", "property": "plasma frequency and Fermi velocity", "method": {"name": "r²SCAN", "program": "Our DFT code and BoltzTraP2 26.3.1", "known_error": "In our tests on 28 metals, its plasma frequencies missed the measured ones by 13% in the median and were mostly too high, most of all in the magnets Fe and FeSn, at 1.7 and 2.6 times the measured."}, "notes": ["BoltzTraP2 interpolated the bands from 9781 irreducible k-points. The sums over the Fermi surface are at 300 K, without spin–orbit coupling. The plasma frequency is Drude's, unscreened. All electrons are taken to have one mean free path λ, which isn't calculated. Correlations that make electrons heavier are left out.", "These are the figures of the magnetic order that is given, and can change much with that order.", "Where Ce's 4f states lie at the Fermi level, their correlation can make the real velocity and plasma frequency far lower.", "The remaining notes are on the crystal's structure and ground state.", "Pm and Sm are calculated as trivalent, with their 4f electrons held in the core, so those moments and levels are left out. Their PAW files are pslibrary's, regenerated with an added f projector that was set by agreement with VASP.", "r²SCAN leaves the 4f electron of trivalent Ce at the Fermi level, which can make an insulator a metal. A partly filled 4f shell has several states in r²SCAN, and a calculation can end in one that is up to 0.1 eV per atom above the lowest.", "r²SCAN can give a metal moments that are too large, or that the real one lacks, and can choose the wrong order."], "caution": "The crystal's structure or ground state is in some doubt; see the notes after the results.", "values": {"plasma_frequency_eV": 2.36, "rms_fermi_velocity_1e5_m_per_s": 3.45, "resistivity_times_mean_free_path_1e-16_ohm_m2": 35.4, "lowest_plasma_frequency_eV": 2.14, "highest_plasma_frequency_eV": 2.47, "resistivity_times_mean_free_path_along_best_axis_1e-16_ohm_m2": 32.2, "resistivity_times_mean_free_path_along_worst_axis_1e-16_ohm_m2": 44.3}, "structure": {"cell": {"a": 6.199, "b": 10.736, "c": 6.202, "beta": 109.46}, "sites": [["Ce", "4g", 0, 0.3333, 0], ["Pm", "2a", 0, 0, 0], ["Sm", "2d", 0, 0.5, 0.5], ["Sm", "4h", 0, 0.1669, 0.5], ["N", "4i", 0.2569, 0, 0.7524], ["N", "8j", 0.2481, 0.3303, 0.7535]], "relaxed_in": "r²SCAN", "starting_structure": "a calculated one from the Alexandria database"}, "ground_state": {"method": "r²SCAN", "program": "our DFT code", "energy_above_hull_meV_per_atom": 0, "magnetic_order_without_the_4f_moments_of_Pm_and_Sm": "antiferromagnetic", "kind_of_order_is_decided_in_this_method": false}, "notes_on_the_results": {"notes": ["The plasma frequency is 2.14 eV at 2° from the normal to the ab plane and 2.47 across that direction, with a root mean square of 2.36. On their own k-mesh, these sums have 0.29 states per eV and atom at the Fermi level.", "The resistivity times λ is 32.2 × 10⁻¹⁶ Ω m² along a, 32.2 along b and 44.3 normal to the ab plane, with a harmonic mean of 35.4.", "The remaining notes are on the crystal's structure and ground state.", "The magnetic order is undecided, since the lowest states are too close to rank with confidence."]}, "run_times": {"this_property": ["Our DFT code, r²SCAN single point with band energies, 40 runs (24 atoms, 256 k-points, spin-polarised): from 91 s (bands at 160 k-points) to 4.6 min (bands at 466 k-points) on 16 vCPUs (Intel Xeon), summing to 2.2 h.", "BoltzTraP2, band interpolation and Boltzmann transport, 4 runs (24 atoms): from 2 s (14 bands, 65 irreducible k-points) to 8 s (16 bands, 1,057 irreducible k-points) on 4 vCPUs (AMD EPYC), summing to 18 s.", "BoltzTraP2, band interpolation and Boltzmann transport, 2 runs (24 atoms, 16 bands): 31 s (3,496 irreducible k-points) and 4.4 min (9,781 irreducible k-points) on 32 vCPUs.", "Together these used 38 vCPU-hours."]}}